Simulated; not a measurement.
{"formula": "C12H8Eu2N4O14", "space_group": "C2/c", "property": "one free layer's structure and bands, and the energy to peel it off the crystal", "method": {"name": "r²SCAN+rVV10, with HSE06 for the gap that is marked so", "program": "dft", "known_error": "Layers with moments or a Hubbard U are all but untested against measurement, and in our tests of r²SCAN+rVV10 on others its exfoliation energies lay within the wide scatter of measurements for three crystals and 35% under the one measurement for a fourth, the gaps of 11 monolayers were on average a fifth narrower than tunnelling spectra give on a substrate (which itself narrows them), and the ionisation energies of three dichalcogenides were within 0.15 eV of the usual values on a substrate, so that with the narrow gaps their affinities came out 0.4 to 0.6 eV too large, while wide-gap BN's ionisation energy was 1.5 eV too small. Those tests were all without HSE06."}, "notes": ["Energies are for each Å² that the layer has in the crystal.", "The layers touch through hydrogen atoms and may be held by hydrogen bonds, which hold none of the crystals in our tests.", "X lies along the layer's a, and Y along its b.", "The f electrons may fill other orbitals in each run in HSE06, which isn't checked, so those gaps are less sure.", "The layer's values leave out spin–orbit coupling.", "The free layer keeps the order of spins that it has within the crystal, and no other was tried.", "The shortest contact between the crystal's layers is O–H.", "The layer was relaxed with about 14 Å of vacuum between its images, keeping its symmetry, and wasn't tested for distortions or unstable vibrations. Its cell is converged to about 0.3% by its stress, with any steps made between relaxations in fixed cells.", "The space group and the ground state are the bulk crystal's, as are the sizes of the errors in the later notes, though their warnings about the method hold for the layer too.", "The remaining notes are on the crystal's structure and ground state.", "r²SCAN puts Eu's filled 4f levels too high, which narrows the gap of a compound of divalent Eu or closes it, and its volume can be 5% too small. It also binds trivalent Eu too weakly, by about 0.6 eV for each Eu atom beyond its usual error, in our test against measurement.", "Beside the open 4f shell of trivalent Ce, Eu or Yb, the gap in r²SCAN+rVV10 usually opens at the 4f levels, and was 4 to 8 times too narrow in our tests on five oxides.", "r²SCAN+rVV10 can choose the wrong magnetic order, or give one to a crystal that really has none."], "caution": "Some of these results are doubtful; see the notes after them.", "values": {"exfoliation_energy_meV_per_Å2": 42.0, "exfoliation_energy_meV_per_atom": 46, "exfoliation_energy_without_relaxing_the_layer_meV_per_Å2": 52.8, "layer_band_gap_eV": 0.48, "layer_gap_is_direct": null, "layer_least_direct_gap_within_one_spin_eV": 0.49, "layer_least_direct_gap_at": "Γ", "layer_band_gap_hse06_eV": 2.51, "layer_ionisation_energy_eV": 6.47, "layer_electron_affinity_eV": 5.99, "layer_magnetic_order": "ferromagnetic", "layer_net_moment_μB_per_formula_unit": 6.0, "layer_thickness_between_outermost_nuclei_Å": 10.94, "layer_strain_when_freed_percent": {"least": -6.1, "greatest": 0.9}, "layer_spacing_in_the_crystal_Å": 10.21, "shortest_contact_between_layers_Å": 1.72}, "structure": {"free_layer": {"layer_group_in_its_standard_setting": "p2/b11", "cell": {"a": 6.327, "b": 13.118, "gamma": 90.0}, "columns": ["element", "x", "y", "height_Å", "moment_within_its_sphere_μB"], "atoms": [["Eu", 0.0713, 0.0384, -3.081, 5.98], ["Eu", 0.9287, 0.5384, -3.081, 5.98], ["Eu", 0.0713, 0.4616, 3.081, 5.98], ["Eu", 0.9287, 0.9616, 3.081, 5.98], ["C", 0.0151, 0.2867, -3.629, 0.0], ["C", 0.9849, 0.7867, -3.629, 0.0], ["C", 0.4129, 0.4607, -2.954, 0.0], ["C", 0.5871, 0.9607, -2.954, 0.0], ["C", 0.2123, 0.2843, -2.823, 0.0], ["C", 0.7877, 0.7843, -2.823, 0.0], ["C", 0.3681, 0.3555, -2.555, 0.0], ["C", 0.6319, 0.8555, -2.555, 0.0], ["C", 0.4553, 0.2075, -1.688, 0.0], ["C", 0.5447, 0.7075, -1.688, 0.0], ["C", 0.0598, 0.9487, -0.022, 0.0], ["C", 0.9402, 0.4487, -0.022, 0.0], ["C", 0.0598, 0.5513, 0.022, 0.0], ["C", 0.9402, 0.0513, 0.022, 0.0], ["C", 0.4553, 0.2925, 1.688, 0.0], ["C", 0.5447, 0.7925, 1.688, 0.0], ["C", 0.3681, 0.1445, 2.555, 0.0], ["C", 0.6319, 0.6445, 2.555, 0.0], ["C", 0.2123, 0.2157, 2.823, 0.0], ["C", 0.7877, 0.7157, 2.823, 0.0], ["C", 0.4129, 0.0393, 2.954, 0.0], ["C", 0.5871, 0.5393, 2.954, 0.0], ["C", 0.0151, 0.2133, 3.629, 0.0], ["C", 0.9849, 0.7133, 3.629, 0.0], ["O", 0.3198, 0.0794, -4.975, 0.0], ["O", 0.6802, 0.5794, -4.975, 0.0], ["O", 0.0573, 0.7004, -3.952, -0.01], ["O", 0.9427, 0.2004, -3.952, -0.01], ["O", 0.0671, 0.8706, -3.947, -0.03], ["O", 0.9329, 0.3706, -3.947, -0.03], ["O", 0.289, 0.5103, -3.699, -0.01], ["O", 0.711, 0.0103, -3.699, -0.01], ["O", 0.4152, 0.9952, -2.518, -0.01], ["O", 0.5848, 0.4952, -2.518, -0.01], ["O", 0.0977, 0.9136, -1.161, -0.01], ["O", 0.9023, 0.4136, -1.161, -0.01], ["O", 0.1097, 0.5903, -1.08, -0.02], ["O", 0.8903, 0.0903, -1.08, -0.02], ["O", 0.1097, 0.9097, 1.08, -0.02], ["O", 0.8903, 0.4097, 1.08, -0.02], ["O", 0.0977, 0.5864, 1.161, -0.01], ["O", 0.9023, 0.0864, 1.161, -0.01], ["O", 0.4152, 0.5048, 2.518, -0.01], ["O", 0.5848, 0.0048, 2.518, -0.01], ["O", 0.289, 0.9897, 3.699, -0.01], ["O", 0.711, 0.4897, 3.699, -0.01], ["O", 0.0671, 0.6294, 3.947, -0.03], ["O", 0.9329, 0.1294, 3.947, -0.03], ["O", 0.0573, 0.7996, 3.952, -0.01], ["O", 0.9427, 0.2996, 3.952, -0.01], ["O", 0.3198, 0.4206, 4.975, 0.0], ["O", 0.6802, 0.9206, 4.975, 0.0], ["N", 0.2702, 0.1931, -2.275, -0.01], ["N", 0.7298, 0.6931, -2.275, -0.01], ["N", 0.4814, 0.8042, -1.829, 0.0], ["N", 0.5186, 0.3042, -1.829, 0.0], ["N", 0.4814, 0.6958, 1.829, 0.0], ["N", 0.5186, 0.1958, 1.829, 0.0], ["N", 0.2702, 0.3069, 2.275, -0.01], ["N", 0.7298, 0.8069, 2.275, -0.01], ["H", 0.305, 0.1418, -5.471, 0.0], ["H", 0.695, 0.6418, -5.471, 0.0], ["H", 0.4669, 0.0756, -4.688, 0.0], ["H", 0.5331, 0.5756, -4.688, 0.0], ["H", 0.3402, 0.8358, -1.532, 0.0], ["H", 0.6598, 0.3358, -1.532, 0.0], ["H", 0.4504, 0.6499, -1.202, 0.0], ["H", 0.5496, 0.1499, -1.202, 0.0], ["H", 0.4504, 0.8501, 1.202, 0.0], ["H", 0.5496, 0.3501, 1.202, 0.0], ["H", 0.3402, 0.6642, 1.532, 0.0], ["H", 0.6598, 0.1642, 1.532, 0.0], ["H", 0.4669, 0.4244, 4.688, 0.0], ["H", 0.5331, 0.9244, 4.688, 0.0], ["H", 0.305, 0.3582, 5.471, 0.0], ["H", 0.695, 0.8582, 5.471, 0.0]], "relaxed_in": "r²SCAN+rVV10"}, "bulk_crystal": {"cell": {"a": 21.088, "b": 6.735, "c": 12.999, "beta": 104.47}, "sites": [["Eu", "8f", 0.1491, 0.0638, 0.1198], ["C", "8f", 0.0037, 0.0675, 0.9536], ["C", "8f", 0.0877, 0.4691, 0.2602], ["C", "8f", 0.1302, 0.3886, 0.4273], ["C", "8f", 0.1372, 0.2336, 0.3608], ["C", "8f", 0.1546, 0.4273, 0.5424], ["C", "8f", 0.171, 0.0409, 0.3815], ["O", "8f", 0.0465, 0.101, 0.6187], ["O", "8f", 0.0604, 0.1327, 0.9599], ["O", "8f", 0.1581, 0.3943, 0.0708], ["O", "8f", 0.1711, 0.2845, 0.6063], ["O", "8f", 0.1751, 0.0554, 0.7993], ["O", "8f", 0.1942, 0.0219, 0.9736], ["O", "8f", 0.2366, 0.3972, 0.8092], ["N", "8f", 0.0985, 0.4653, 0.8607], ["N", "8f", 0.1107, 0.2869, 0.2571], ["H", "8f", 0.0643, 0.4403, 0.6929], ["H", "8f", 0.0849, 0.3305, 0.8859], ["H", "8f", 0.2181, 0.3978, 0.7322], ["H", "8f", 0.2167, 0.2753, 0.8292]], "relaxed_in": "r²SCAN+rVV10", "starting_structure": "a measured one from the Crystallography Open Database"}}, "ground_state": {"method": "r²SCAN+rVV10", "program": "dft", "energy_above_hull_meV_per_atom": 109, "magnetic_order": "ferromagnetic", "kind_of_order_is_decided_in_this_method": false}, "notes_on_the_results": {"notes": ["The layer changes its shape when it's freed, with atoms moving by up to 1.9 Å.", "The crystal's layers may have a better stacking, from which peeling would take more, but the search for it didn't settle.", "The layer's gap comes out indirect, with its valence top at Γ and its conduction bottom at X, but by under 0.1 eV, too little for the method to settle.", "In HSE06, by the DFT code, at the same positions and without spin–orbit coupling, the layer's gap is 2.51 eV. The crystal's gap in HSE06 is 2.61 eV.", "The formula unit of the layer's net moment is EuC₆O₇N₂H₄.", "The remaining notes are on the crystal's structure and ground state.", "Its Eu has a moment of about 6 μB, which marks it as trivalent, or nearly so. The real trivalent ion has no moment in its ground state, since its orbital moment, which is left out here, cancels its spin. r²SCAN+rVV10 also puts its one empty majority-spin 4f level at or just above the Fermi level, which closes any real gap or makes it far too narrow.", "The magnetic order is undecided, since the lowest states are too close to rank with confidence."]}, "run_times": {"this_property": ["r²SCAN+rVV10 single point, 8 runs (80 atoms, spin-polarised): from 56 s to 2.0 min (both of those: 60 k-points) on 16 vCPUs (AMD EPYC), summing to 10 min.", "r²SCAN+rVV10 relaxation in a fixed cell, 7 runs (80 atoms, 15 k-points, spin-polarised, cell with vacuum): from 97 s (8 steps) to 3.8 min (15 steps) on 16 vCPUs (AMD EPYC), summing to 19 min.", "r²SCAN+rVV10 single point with band energies, 2 runs (80 atoms, 15 k-points, spin-polarised, cell with vacuum): 86 s (bands at 22 k-points) and 2.8 min (bands at 43 k-points) on 16 vCPUs (AMD EPYC).", "HSE06 single point with band energies, 2 runs (80 atoms, bands at 2 k-points, spin-polarised): 70 s (9 k-points) and 5.3 min (4 k-points, cell with vacuum) on 32 vCPUs.", "Together these used 12 vCPU-hours."]}}